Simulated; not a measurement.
{"property": "adsorption energy", "adsorbate": "SiCl4", "adsorbate_name": "silicon tetrachloride", "adsorbate_formula": "Cl4Si", "surface": "bare Pd(111)", "series": ["Adsorption of the chlorosilanes on bare Pd(111), changing the number of Cl", "Adsorption of the compounds SiX4 on bare Pd(111), changing the ligands", "Adsorption of the compounds MCl4 on bare Pd(111), changing the central atom M", "Adsorption of SiCl4 on the close-packed faces of bare metals, changing the metal"], "definition": "The energy of the slab with one adsorbate, less those of the relaxed clean slab and the free adsorbate, so that a negative one means binding. It has no zero-point, thermal or spin–orbit term.", "method": "Plane-wave PAW DFT, with a dipole correction and Gaussian smearing of 0.2 eV, extrapolated to none. r²SCAN+rVV10 relaxed the slabs at a cutoff of 570 eV with a shifted 2×2 mesh, and their energies are single points with a shifted 3×3 mesh. rev-vdW-DF2 and vdW-DF2 each relaxed the lowest structure and its references again, with no search of its own (so a looser form may be lower in it) and with the slab scaled to its own lattice, at 510 eV (570 for vdW-DF2). The free adsorbate is in a box, at Γ with 0.01 eV of smearing. The DFT code's cutoffs are the middle of a smooth edge, and its single points have its search for lower electronic states. The slab's runs have no spin, though r²SCAN+rVV10 would lower the clean one's free energy at this smearing by 0.43 eV by making it magnetic, which is probably an artefact.", "slab": "The slab was cut from the bulk crystal, with 4 atomic layers. The lowest 2 are held at the bulk's places. Its cell has 64 Pd, and one adsorbate on one side, which is 0.95 per nm².", "search": "The learned potential PET-MAD with D3 and another learned potential proposed poses from 208 starts and 48 further moves. DFT took a few steps in 11 trials, and went on to relax 3. The search was for the whole molecule, and didn't look for its reactions, whose products may lie much lower. Starts were put in contact, so a barrier may lie between the gas and a structure here.", "known_errors": "Against 16 measured energies of NH₃ and small organic molecules on Cu, Ag, Au and Pt, r²SCAN+rVV10 failed our check. It missed them by 0.22 eV on average (31% of their mean), always binding too strongly, and changes between like cases by 0.22 eV (42%). The other methods' errors in the energies were 11% in rev-vdW-DF2, 34% in vdW-DF2 and 55% in RPBE (4 cases). None of those adsorbates had Cl or Si. Against the RPA on its own structures, on Cu, Ru, Mo and TiN, r²SCAN+rVV10 bound molecules more strongly by 0.42 eV on average (44%, in 38 cases), and atoms and radicals by 0.45 eV (12%, in 17). rev-vdW-DF2 did so by 21% and 13%. In 70 random cases, two searches that were at least as thorough as this one differed by over 0.05 eV in five (by up to 1.2 eV, or about 50%), and in a sixth only one of them found a minimum with the molecule whole. So a lower structure is missed in a few per cent or more. In 25 cases, 1.3 to 2 times the area moved the energy by 0.02 eV on average (1%), and 0.19 at most. On ten metallic faces two more held layers moved CO's and O's energies by 0.06 eV on average (2%), and by 0.13 at most.", "adsorption_energy_eV": {"r²SCAN+rVV10": -0.91, "rev-vdW-DF2": -0.65, "vdW-DF2": 0.11}, "agreement": "The functionals disagree on the sign, which is negative only in r²SCAN+rVV10 and rev-vdW-DF2. They span 1.02 eV, or 112% of r²SCAN+rVV10's value.", "lower_product_from_another_start": {"about": "So in r²SCAN+rVV10 the whole adsorbate is at best metastable. The barrier to this wasn't calculated and may be high, and other products may lie lower.", "binding": "It is split into Cl3Si (bonded to the surface's Pd) and Cl (bonded to the surface's Pd). Within the adsorbate 1 Si–Cl bond opened.", "energy_from_the_same_zero_eV": {"r²SCAN+rVV10": -2.38, "rev-vdW-DF2": -1.95, "vdW-DF2": -1.0}}, "in_r²SCAN+rVV10": {"geometry": {"about": "A bond here is a distance within 0.4 Å of the sum of two covalent radii, or 0.3 Å with H.", "binding": "Its Si is bonded to 1 Pd of the surface; 3 of its Cl are each bonded to 1 Pd of the surface.", "bonds_to_the_surface": {"adsorbate Si (which had bonds to 4 Cl) to surface Pd": {"ang": [2.33], "bond_index_ICOBI": [0.54]}, "adsorbate Cl (which had bonds to 1 Si) to surface Pd": {"ang": [2.42, 2.43, 2.43], "bond_index_ICOBI": [0.22, 0.22, 0.22]}}, "height_of_its_lowest_Cl_over_the_outermost_Pd_ang": 2.42, "its_most_changed_bonds_free_and_adsorbed_ang": {"Si–Cl": [[2.022, 2.211], [2.022, 2.208], [2.022, 2.202], [2.022, 2.095]]}, "largest_move_in_the_slab_but_for_H_ang": {"Pd": 0.09}, "shortest_distance_to_its_periodic_images_ang": 7.9}, "parts_of_the_energy_eV": {"straining_the_slab": 0.05, "straining_the_adsorbate": 2.5, "joining_the_two_in_those_shapes": -3.46}, "rVV10's_term_within_the_whole_eV": -0.64, "bader_charges_e": {"net_on_the_adsorbate's_atoms": -0.05, "at_its_closest_bonds_before_and_after": {"adsorbate Si (which had bonds to 4 Cl)": [3.03, 2.53], "adsorbate Cl (which had bonds to 1 Si)": [-0.76, -0.61], "surface Pd": [-0.03, -0.26]}}, "dipole_of_the_free_adsorbate_debye": 0.0, "work_function_clean_and_covered_eV": [5.33, 5.48], "d_band_centre_of_the_clean_site_from_the_fermi_level_eV": {"Pd": -1.82}, "vibrations": {"about": "Harmonic and unscaled. The slab is fixed but for atoms bonded to the adsorbate (unless 6.5 or more times as heavy as their partner), so some modes are partly the slab's. The zero-point change is with all of it fixed. The adsorbed list has only modes with over 12% of their kinetic energy on the adsorbate. Modes against the surface are rough, and those under 100 cm⁻¹ aren't listed.", "free_per_cm": [614, 611, 611, 416, 218, 218, 218, 145, 145], "adsorbed_per_cm": [504, 372, 368, 292, 257, 255, 223, 174, 173, 172, 148, 147, 121, 121], "change_of_zero_point_energy_on_adsorption_eV": -0.02}, "other_relaxed_structures": [{"binding": "Its Cl is near enough to the surface's Pd for a long or partial bond.", "closest_bonds": ["adsorbate Cl (which had bonds to 1 Si) to surface Pd, 2.82 Å"], "energy_from_the_same_zero_eV": -0.84}], "structure": {"about": "In Å, from the slab's nearest atom, with z along the outward normal.", "cell_ang": [[11.004, 0.0, 0.0], [-5.502, 9.529, 0.0], [0.0, 0.0, 28.0]], "adsorbate": ["Si -0.01 0.00 2.34", "Cl 0.00 0.00 4.43", "Cl 2.20 -0.04 2.33", "Cl -1.12 -1.90 2.34", "Cl -1.13 1.90 2.34"], "nearest_atoms_of_the_slab": ["Pd 0.00 0.00 0.00", "Pd 2.75 0.00 -0.03", "Pd -1.37 2.37 -0.03", "Pd -1.37 -2.38 -0.03", "Pd 1.39 -2.41 -0.11", "Pd -2.77 0.00 -0.11", "Pd 1.39 2.40 -0.12", "Pd 4.13 -2.40 -0.10", "Pd -4.14 2.38 -0.10", "Pd -4.14 -2.38 -0.10"]}}, "as_the_other_functionals_relaxed_it": {"rev-vdW-DF2": {"lattice_longer_by_percent": 0.6, "bond_from_its_Si_to_Pd_ang": 2.35}, "vdW-DF2": {"lattice_longer_by_percent": 5.1, "bond_from_its_Si_to_Pd_ang": 2.45}}, "orbital_levels_from_the_vacuum_eV": {"about": "An empty level within 1.2 eV of the vacuum is left out.", "r²SCAN+rVV10": {"free_adsorbate": {"highest_filled": -8.47, "lowest_empty": -1.39}}}, "runs_below": "They are those on the slab with its adsorbate, and any that ran out of memory. The references' had like inputs, and are left out with their warnings. The first steps were stopped after six on purpose, which the DFT code can call a failure.", "run_times": ["relaxations with a learned potential, and not DFT (69 atoms): 11 s on one shared H100.", "search for poses with the learned potential PET-MAD-S 1.6.0 and D3 (69 atoms): 1,342 s on 16 vCPUs (AMD EPYC).", "r²SCAN+rVV10 first steps from several poses in the DFT code, 4 runs (69 atoms): 250 to 1,094 s each on 8 vCPUs (AMD EPYC, Intel Xeon).", "r²SCAN+rVV10 relaxation (69 atoms): 326 s on 8 vCPUs (AMD EPYC).", "r²SCAN+rVV10 forces at displaced structures, for vibrations, in the DFT code (69 atoms): 3,144 s on 8 vCPUs (AMD EPYC).", "r²SCAN+rVV10 single point, 3 runs (69 atoms): 264 to 861 s each on 8 vCPUs (AMD EPYC).", "rev-vdW-DF2 relaxation, 2 runs (69 atoms): 115 to 177 s each on 8 vCPUs (AMD EPYC).", "rev-vdW-DF2 single point, 2 runs (69 atoms): 88 to 118 s each on 8 vCPUs (AMD EPYC).", "vdW-DF2 relaxation, 2 runs (69 atoms): 160 to 243 s each on 8 vCPUs (AMD EPYC).", "vdW-DF2 single point, 2 runs (69 atoms): 49 to 57 s each on 16 vCPUs (AMD EPYC)."]}